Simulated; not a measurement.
{"formula": "Sr3AsP", "space_group": "P2_1/c", "property": "relaxed structure and formation energy", "method": {"name": "r²SCAN+rVV10", "program": "dft", "known_error": "On compounds with a large volume per atom in our tests, it missed measured formation enthalpies by 0.06 eV per atom and volumes by 1.7% on average. Its competing phases and elements may have used any of our builds. Put on one zero, their energies agreed within 0.13 meV per atom in nine of ten, but about one magnetic run in fifty ended in another state."}, "notes": ["A learned potential took the relaxation's first steps, and DFT finished it. No distortion of lower symmetry was looked for, except any that an order of spins or orbitals brings, so the crystal may be unstable against one.", "The hull is built from a list of measured and predicted phases of these elements, in the same method. Most of those were relaxed by a learned potential and then loosely by DFT, which in a few left the potential's cell as it was.", "A label such as Sr1 counts that element's sites, in the structure's order."], "caution": "Some of these results are doubtful; see the notes after them.", "structure": {"cell": {"a": 8.875, "b": 8.351, "c": 8.576, "beta": 98.25}, "sites": [["Sr", "4e", 0.0609, 0.009, 0.2241], ["Sr", "4e", 0.2775, 0.1129, 0.5882], ["Sr", "4e", 0.3754, 0.6969, 0.4965], ["As", "4e", 0.4166, 0.0727, 0.2639], ["P", "4e", 0.0557, 0.7196, 0.0117]], "relaxed_in": "r²SCAN+rVV10", "before_relaxation": {"source": "a calculated one from the Alexandria database", "space_group": "P2_1/c", "cell": {"a": 8.944, "b": 8.411, "c": 8.667, "beta": 98.31}, "sites": [["Sr", "4e", 0.0598, 0.0078, 0.2244], ["Sr", "4e", 0.2787, 0.1152, 0.5872], ["Sr", "4e", 0.373, 0.6953, 0.4985], ["As", "4e", 0.4173, 0.0732, 0.2643], ["P", "4e", 0.0542, 0.7195, 0.0109]]}}, "values": {"formation_energy_eV_per_atom": -1.284, "energy_above_hull_meV_per_atom": 30, "cohesive_energy_eV_per_atom": 3.77, "band_gap_eV": 0.91, "gap_is_direct": true, "least_direct_gap_eV": 0.91, "density_g_per_cm3": 3.89, "volume_Å3_per_atom": 31.45, "magnetic_order": "none", "dimensions_of_bonding": 3, "is_polar": false, "nearest_neighbours_Å": {"Sr–P": 2.94, "Sr–As": 3.17}, "neighbours": {"Sr1": "4 P at 3.02 to 3.16 Å and 1 As at 3.17 Å [SrP₄As square pyramid]", "Sr2": "2 P at 3.09 and 3.41 Å and 3 As (1 at 3.19 and 2 at 3.22 Å) [distorted SrP₂As₃ square pyramid]", "Sr3": "1 P at 2.94 Å, 4 As (2 at 3.20, 1 at 3.26 and 1 at 3.76 Å) and 2 Sr at 3.63 and 3.69 Å [distorted SrPAs₄ trigonal bipyramid]", "As": "8 Sr (7 at 3.17 to 3.26 and 1 at 3.76 Å)", "P": "7 Sr at 2.94 to 3.41 Å"}, "shortest_distances_of_other_pairs_Å": {"Sr–Sr": 3.53}, "lowest_mixture_of_other_formulas": [{"formula": "Sr3As2", "space_group": "Pnma", "share_of_atoms": 0.5, "formation_energy_eV_per_atom": -1.357, "structure_is_by_analogy": true}, {"formula": "Sr3P2", "space_group": "I-42d", "share_of_atoms": 0.5, "formation_energy_eV_per_atom": -1.271, "structure_is_from": "the Materials Project"}], "energy_above_that_mixture_meV_per_atom": 30}, "notes_on_the_results": {"notes": ["Through its 1 As and 4 P, Sr1 shares a face with 1 Sr, edges with 8 Sr, and corners with 12 Sr (Sr–P/As–Sr 92 to 164°). Through its 3 As and 2 P, Sr2 shares faces with 3 Sr, edges with 5 Sr, and corners with 14 Sr (Sr–As/P–Sr 84 to 161°). Through its 4 As and 1 P, Sr3 shares faces with 2 Sr, edges with 7 Sr, and corners with 14 Sr (Sr–As/P–Sr 84 to 161°).", "The formation energy is relative to fcc Sr (ferromagnetic in r²SCAN+rVV10, unlike the real metal; the moments lower that metal by about 8 meV per Sr atom), grey As and black P (measured enthalpies usually start from red P or else from white P, which lies higher).", "Learned potentials relaxed some other structures of this formula and put them higher, and DFT didn't calculate them. The nearest is in space group Pm-3m, and is estimated to lie about 340 meV per atom higher.", "The relaxed crystal is itself among the listed phases, one from Alexandria.", "No moments survive from a start with parallel spins.", "The band gap is direct, at Γ.", "At its size, the gap in r²SCAN+rVV10 is typically 20 to 40% too narrow, by our tests, and can be under half the real one."]}, "run_times": {"relaxation_and_ground_state": ["The learned potential PET-MAD, first guess at the structure, which DFT may not use (20 atoms): 12 s on 4 vCPUs (AMD EPYC).", "r²SCAN+rVV10 single point, 2 runs (20 atoms): 12 s (3×3×3 k-mesh, spin-polarised) and 14 s (72 k-points) on 16 vCPUs (AMD EPYC).", "r²SCAN+rVV10 relaxation (20 atoms, 36 k-points, 5 steps): 16 s on 16 vCPUs (AMD EPYC).", "r²SCAN+rVV10 single point with band energies, 2 runs (20 atoms, 36 k-points): 10 s (bands at 10 k-points) and 34 s (bands at 96 k-points) on 16 vCPUs (AMD EPYC).", "Together these used 24 vCPU-minutes."]}}